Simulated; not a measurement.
{"formula": "MgInSn3", "space_group": "Ama2", "property": "relaxed structure and formation energy", "method": {"name": "r²SCAN", "program": "dft", "known_error": "On alloys and other crystals with few anions or none in our tests, it missed measured formation enthalpies by 0.05 eV per atom and volumes by 1.5% on average. Its competing phases and elements may have used any of our builds. Put on one zero, their energies agreed within 0.13 meV per atom in nine of ten, but about one magnetic run in fifty ended in another state."}, "notes": ["The values with spin–orbit coupling rest on a further run, with no atom moved. All the others leave it out.", "The hull is built from a list of measured and predicted phases of these elements, in the same method. Most of those were relaxed by a learned potential and then loosely by DFT, which in a few left the potential's cell as it was.", "The states at the Fermi level are averaged over about 0.1 eV.", "A label such as Sn1 counts that element's sites, in the structure's order.", "The formation energy is relative to hcp Mg, tetragonal In and grey Sn.", "Our list of phases has no other structure of this formula, so none was compared.", "r²SCAN puts grey tin, the reference for Sn, about 0.1 eV per atom too far below white tin, the metal (against the real difference in Mehl et al., arXiv:2010.07168). So a metal's formation energy can be about 0.1 eV too high for each Sn atom, as our fit to measured intermetallics also finds, with a wide scatter. That changes its energy above the hull only where elemental Sn is a competing phase."], "structure": {"cell": {"a": 12.591, "b": 8.047, "c": 5.707}, "sites": [["Mg", "4a", 0, 0, 0], ["In", "4b", 0.25, 0.1248, 0.1717], ["Sn", "4b", 0.25, 0.485, 0.2071], ["Sn", "8c", 0.0639, 0.1505, 0.4914]], "relaxed_in": "r²SCAN", "before_relaxation": {"source": "a calculated one from the Alexandria database", "space_group": "Ama2", "cell": {"a": 12.364, "b": 8.254, "c": 5.699}, "sites": [["Mg", "4a", 0, 0, 0], ["In", "4b", 0.25, 0.0997, 0.1592], ["Sn", "4b", 0.25, 0.4591, 0.1896], ["Sn", "8c", 0.0628, 0.1532, 0.495]]}}, "values": {"formation_energy_eV_per_atom": 0.039, "energy_above_hull_meV_per_atom": 117, "cohesive_energy_eV_per_atom": 2.74, "band_gap_eV": 0.0, "states_at_fermi_level_per_eV_per_atom": 0.36, "unenhanced_sommerfeld_coefficient_mJ_per_K2_per_mol_of_atoms": 0.84, "density_g_per_cm3": 5.69, "volume_Å3_per_atom": 28.92, "magnetic_order": "none", "formation_energy_with_spin_orbit_eV_per_atom": 0.038, "band_gap_with_spin_orbit_eV": 0.0, "states_at_fermi_level_with_spin_orbit_per_eV_per_atom": 0.35, "dimensions_of_bonding": 3, "is_polar": true, "nearest_neighbours_Å": {"In–Sn": 2.88, "Sn–Sn": 2.91, "Mg–Sn": 2.93}, "neighbours": {"Mg": "8 Sn at 2.93 to 3.57 Å and 2 In at 3.45 Å", "In": "5 Sn at 2.88 to 3.26 Å and 2 Mg at 3.45 Å", "Sn1": "3 In (1 at 2.88, 1 at 2.91 and 1 at 3.26 Å), 2 Sn at 2.96 Å and 2 Mg at 3.57 Å", "Sn2": "4 Sn (1 at 2.91, 1 at 2.96 and 2 at 3.65 Å), 3 Mg (1 at 2.93, 1 at 3.16 and 1 at 3.25 Å) and 1 In at 2.98 Å"}, "lowest_mixture_of_other_formulas": [{"formula": "Sn", "share_of_atoms": 0.5}, {"formula": "Mg2Sn", "space_group": "Fm-3m", "share_of_atoms": 0.3, "formation_energy_eV_per_atom": -0.26, "structure_is_from": "the Materials Project"}, {"formula": "In", "share_of_atoms": 0.2}], "energy_above_that_mixture_meV_per_atom": 117}, "notes_on_the_results": {"notes": ["DFT reaches this structure both by itself and after a learned potential has taken the relaxation's first steps. No distortion of lower symmetry was looked for, except any that an order of spins or orbitals brings, so the crystal may be unstable against one.", "No moments survive from a start with parallel spins."]}, "run_times": {"relaxation_and_ground_state": ["The learned potential PET-MAD, first guess at the structure, which DFT may not use (10 atoms): 15 s on 4 vCPUs (AMD EPYC).", "r²SCAN single point, 5 runs (10 atoms): from 18 s (147 k-points, light settings) to 44 s (288 k-points) on 4 vCPUs (Intel Xeon), summing to 2.3 min.", "r²SCAN relaxation, 2 runs (10 atoms): 24 s (288 k-points, 4 steps) and 31 s (192 k-points, 7 steps) on 16 vCPUs (Intel Xeon).", "r²SCAN relaxation (10 atoms, 64 k-points, 5 steps): 16 s on 4 vCPUs (Intel Xeon).", "r²SCAN single point with band energies (10 atoms, 192 k-points, bands at 157 k-points): 27 s on 16 vCPUs (Intel Xeon).", "r²SCAN single point with density of states (10 atoms, 72 k-points, 576-point k-mesh for the density of states): 28 s on 16 vCPUs (Intel Xeon).", "r²SCAN+SOC single point with density of states (10 atoms, 72 k-points, 576-point k-mesh for the density of states): 31 s on 16 vCPUs (AMD EPYC).", "Together these used 49 vCPU-minutes."]}}